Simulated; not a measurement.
{"formula": "AgPuS2", "space_group": "P2_1/m", "property": "band gap", "method": {"name": "HSE06, without phonons or spin–orbit coupling", "program": "dft", "known_error": "We have no test on such magnets, and in our tests on four magnetic dioxides of actinides HSE06 missed the measured gap by 0.3 eV on average."}, "notes": ["Spin–orbit coupling, which is left out, splits a partly filled f shell, and may change this gap markedly.", "Coordinates of k are in the reciprocal axes of the conventional cell.", "The remaining notes are on the crystal's structure and ground state.", "A partly filled 5f shell has several states in r²SCAN, and a calculation can end in one that is up to 0.1 eV per atom above the lowest, with another gap and another ranking of the magnetic orders.", "r²SCAN puts the filled 5f levels of plutonium too high and the empty ones too low, so the real gap may be much wider than r²SCAN's.", "r²SCAN can choose the wrong magnetic order, or give one to a crystal that really has none."], "caution": "The crystal's structure or ground state is in some doubt; see the notes after the results.", "values": {"band_gap_eV": 2.52, "gap_type": "indirect", "valence_top_at": "Γ", "conduction_bottom_at": "zone-boundary point k = (0, 0.5, 0.5)", "least_direct_gap_eV": 2.6, "least_direct_gap_at": "Γ", "band_gap_with_spin_orbit_eV": null}, "structure": {"cell": {"a": 6.57, "b": 4.145, "c": 7.286, "beta": 92.83}, "sites": [["Ag", "2e", 0.0931, 0.25, 0.3655], ["Pu", "2e", 0.4934, 0.25, 0.7579], ["S", "2e", 0.2835, 0.25, 0.0784], ["S", "2e", 0.7221, 0.25, 0.4356]], "relaxed_in": "r²SCAN", "starting_structure": "a calculated one from the Alexandria database"}, "ground_state": {"method": "r²SCAN", "program": "dft", "energy_above_hull_meV_per_atom": 34, "band_gap_eV": 0.77, "band_gap_with_spin_orbit_eV": 0.66, "magnetic_order": "antiferromagnetic"}, "notes_on_the_results": {"notes": ["HSE06 with spin–orbit coupling isn't set up here for magnets. The change that the coupling makes in r²SCAN would leave a gap of 2.41 eV, but what it does to this partly filled shell there needn't hold in HSE06.", "The remaining notes are on the crystal's structure and ground state.", "The ground state's moments on plutonium are the spins alone, without the orbital moments that spin–orbit coupling brings. The real moments on plutonium, and their order, may be quite different, or they may vanish."]}, "run_times": {"this_property": ["HSE06 single point with band energies, 2 runs (8 atoms, 36 k-points, bands at 4 k-points, spin-polarised): 2.8 to 2.9 min each on 16 vCPUs (Intel Xeon).", "PBEsol+U single point, 2 runs (8 atoms, 18 k-points, spin-polarised): 12 to 33 s each on 4 vCPUs (Intel Xeon).", "PBEsol+U search for the lowest filling of the orbitals (8 atoms, 18 k-points, spin-polarised, light settings): 96 s on 4 vCPUs (Intel Xeon).", "Together these used 1.7 vCPU-hours."]}}